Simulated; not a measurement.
{"formula": "Sc2Zn2In", "space_group": "P4/mbm", "property": "orbital make-up of the electronic states", "method": {"name": "r²SCAN, with Löwdin's projections of the states", "program": "our DFT code", "known_error": "In our tests on 61 crystals, our DFT code and VASP agreed within 0.05 eV on a centre and 1 point on a share nine times in ten, but another choice of orbitals often changes a share by 10 to 60% of itself, and typically moves a centre by 0.1 eV, or by 0.3 for an early metal's d and 0.7 for a metal's p."}, "notes": ["Our DFT code projects the states on free atoms' orbitals, made orthogonal by Löwdin's method, and our own script averages over energy, so counts and shares are approximate.", "A shell's centre is the mean energy of the middle 80% of its filled states, over all its element's atoms, and its marks are the means around their 10% and 90% points. Its count includes its share of the bonds, so a formally empty shell has one too.", "In our tests against measurement (in arXiv:1505.05245 and arXiv:2007.11150), r²SCAN put the d states of Zn and Cd 1.6 to 3.2 eV too high.", "Energies are from the Fermi level, and states are counted down to −17 eV. A shell may have gaps between its marks, so its centre is a mean and needn't be a level. Weight in a distant band can pull a mark far out, and the centre too.", "Densities of states are of both spins, and are converged to about 5%, except beside narrow peaks and in dips. Those at the Fermi level are averaged over about 0.1 eV, so beside a steep edge they take in its tail.", "The rest of the states lies in shells that aren't named, such as most elements' outer s, or in no orbital, as between the atoms. Most metals' empty p shells aren't projected on, so their neighbours' counts and shares take in part of that weight.", "The d shell of Sc is wide enough to take in part of the neighbours' states, so its weight in the filled states and at the Fermi level can be too high.", "These states are calculated without spin–orbit coupling, which would split In 5p."], "structure": {"cell": {"a": 7.118, "c": 3.806}, "sites": [["Sc", "4g", 0.1686, 0.6686, 0], ["Zn", "4h", 0.3753, 0.8753, 0.5], ["In", "2b", 0, 0, 0.5]], "relaxed_in": "r²SCAN", "starting_structure": "a calculated one from the Open Quantum Materials Database"}, "values": {"filled_shells": {"Sc 3d": {"electrons_per_atom": 2.0, "centre_eV": -1.54, "lower_mark_eV": -5.2, "upper_mark_eV": -0.2}, "Zn 3d": {"electrons_per_atom": 9.9, "centre_eV": -7.57, "lower_mark_eV": -7.9, "upper_mark_eV": -7.3}, "In 5s": {"electrons_per_atom": 1.3, "centre_eV": -6.1, "lower_mark_eV": -8.2, "upper_mark_eV": -2.8}, "In 5p": {"electrons_per_atom": 3.0, "centre_eV": -2.65, "lower_mark_eV": -6.1, "upper_mark_eV": -0.8}}, "states_at_the_fermi_level_per_eV_per_atom": 0.55, "mean_states_per_eV_per_atom_in_ranges_from_the_fermi_level": {"−1.5 to 0 eV": 0.61, "−0.3 to 0 eV": 0.51, "0 to 0.3 eV": 0.61, "0 to 1.5 eV": 0.67}, "shares_at_the_fermi_level_percent": {"Sc 3d": 72, "In 5p": 8, "Zn 3d": 1, "In 5s": 1, "the rest": 18}, "states_at_the_fermi_level_per_eV_per_atom_of_its_element": {"Sc 3d": 0.99, "Zn 3d": 0.016, "In 5s": 0.02, "In 5p": 0.22}}, "ground_state": {"method": "r²SCAN", "program": "our DFT code", "energy_above_hull_meV_per_atom": 9, "magnetic_order": "none"}, "notes_on_the_results": {"notes": ["Within 1.5 eV of the Fermi level the density of states, per eV and atom and averaged over about 0.1 eV, is highest (1.29) at the upper end of that range. Within 1.5 eV of the Fermi level it is lowest (0.50) at −0.15 eV."]}, "run_times": {"this_property": ["Our DFT code, r²SCAN single point with density of states (10 atoms, 225 k-points, 1,377-point k-mesh for the density of states): 16 s on 16 vCPUs (AMD EPYC)."]}}